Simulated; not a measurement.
{"formula": "AgMgAsO4", "space_group": "I-4", "property": "electric field gradients and quadrupole couplings", "method": {"name": "r²SCAN", "program": "dft", "known_error": "In our tests on 74 crystals, 83 quadrupole couplings of various elements lay typically 10% from the measured ones, and within 25% four times in five, though small ones can be far off."}, "notes": ["The gradients are for atoms at rest. Vzz is the tensor's principal value of largest size. A coupling is the size of eQVzz/h, for the isotope's tabulated quadrupole moment Q (Stone, IAEA, INDC(NDS)-0833, 2021).", "The remaining notes are on the crystal's structure and ground state.", "r²SCAN puts Cu's and Ag's filled d levels too high, so such a compound's gap is typically 0.8 to 1.5 eV too narrow, and can close."], "values": {"sites": {"Ag": {"Vzz_1e21_V_per_m2": 6.4, "asymmetry": 0.0}, "Mg": {"Vzz_1e21_V_per_m2": 0.75, "asymmetry": 0.0, "isotope": "25Mg", "quadrupole_coupling_size_MHz": 3.62, "highest_NQR_line_MHz": 1.09}, "As": {"Vzz_1e21_V_per_m2": -0.5, "asymmetry": 0.0, "Vzz_axis": "along c", "isotope": "75As", "quadrupole_coupling_size_MHz": 3.77, "highest_NQR_line_MHz": 1.88}, "O": {"Vzz_1e21_V_per_m2": 11.9, "asymmetry": 0.36, "isotope": "17O", "quadrupole_coupling_size_MHz": 7.34, "highest_NQR_line_MHz": 2.15}}}, "structure": {"cell": {"a": 5.25, "c": 7.857}, "sites": [["Ag", "2a", 0, 0, 0], ["Mg", "2b", 0, 0, 0.5], ["As", "2c", 0, 0.5, 0.25], ["O", "8g", 0.1494, 0.2806, 0.3713]], "relaxed_in": "r²SCAN", "starting_structure": "a calculated one from the Alexandria database"}, "ground_state": {"method": "r²SCAN", "program": "dft", "energy_above_hull_meV_per_atom": 55, "magnetic_order": "none"}, "notes_on_the_results": {"notes": ["By Löwdin's projections, As's p orbital along the axis of Vzz holds 0.69 electrons, and the two across it 0.68 each on average. These counts move charge from anions to cations, so they compare only between sites with like neighbours, and to about 0.03 electron. In our tests an imbalance of under 0.2 electron followed the gradient poorly."]}, "run_times": {"this_property": ["r²SCAN single point with electric field gradients (7 atoms, 7×7×7 k-mesh): 9 s on 4 vCPUs (AMD EPYC).", "r²SCAN single point (7 atoms, 7×7×7 k-mesh): 11 s on 4 vCPUs (AMD EPYC).", "Together these used 80 vCPU-seconds."]}}